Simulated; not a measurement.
{"material": "amorphous SiO₂/largely crystalline HfO₂ with an oxide layer of Ag, at 10.9×10¹⁴ cations/cm²", "family": "thinner and thicker dipole layers between amorphous silica and largely crystalline hafnia", "design": {"dopant": "Ag", "codopant": null, "share": 50, "cations": 12}, "added_cations_1e14_per_cm2": {"Ag": 10.88}, "method": "Learned potentials made this structure. NEP89 quenched the two films, and PET-MAD relaxed them, and then, with every mass set to 25 u, melted the middle of the stack at 5000 K, held it at 3200 K for 4.5 ps, cooled it to 1400 K in 9 ps and then to 100 K, and relaxed it. r²SCAN at 500 eV (PAW, Γ point, dipole correction) then relaxed it for up to 12 steps, towards 0.12 eV/Å. Atoms tagged 0 stayed where the potentials put them, and those tagged 2 moved as one body. The undoped stacks' and crystalline oxides' values were calculated beforehand in the DFT code, with the same PAW files. A threshold shift is the vacuum step of a blank, which is the same stack with a layer of HfO₂, less this stack's. The blank's layer has as many cations as this one. What HSE06 adds to the blank is taken from a blank with eight. No cell was tested for whether bonds still join the silica to the hafnia.", "check_against_measurements": "At this dose the method failed its check. With La, Al and Y, mean shifts from the blank were 0.37 V off, where predicting no shift gives 0.29, though the three came out in the measured order. From the stack with no layer, which wasn't the check's zero, they were 0.20 V off. The measured values were interpolated or scaled from other doses, and the other elements and quantities are unchecked at this one. No measured shift was compared for Ag.", "limits": "There is no silicon channel, gate metal or fixed charge, and the layer was put at the interface by hand. The potentials have no explicit long-range electrostatics. PET-MAD's energies favour large dipoles more than r²SCAN's do, so it probably exaggerates differences between layers. The slab's free faces can set its gap. The melt's height is fixed by an assumed volume for each oxide, which the added thickness mostly repeats.", "note": "This is one small glass. Its step scatters from glass to glass by 0.6 to 1.2 V, depending on the layer, so only the mean of many is a prediction. A state's shares are as the DFT code divides it among the atoms, and another division would give other shares.", "zero_of_the_shifts": "The blank only adds HfO₂ to HfO₂, which should shift nothing, yet its vacuum step lies 0.41 ± 0.05 V from that of the stack with no layer, for an unknown cause. So the zero of these shifts is unsure by about that much, and those from the blank were mostly more negative than the measured ones.", "threshold_shift_of_all_cells_V": {"mean": -1.134, "standard_error": 0.082, "cells": 111, "mean_from_the_stack_with_no_layer": -0.73}, "r2SCAN": {"vacuum_step_hafnia_less_silica_eV": -1.737, "slab_gap_eV": 1.629, "highest_filled_state_shares": {"O": 0.43, "Si": 0.03, "Hf": 0.0, "Ag": 0.54}, "lowest_empty_state_shares": {"O": 0.35, "Si": 0.02, "Hf": 0.02, "Ag": 0.61}, "threshold_shift_V": -0.018, "largest_force_left_eV_per_angstrom": 1.577, "dopants": {"Ag": {"effective_coordination_number": 2.77, "oxygen_bond_angstrom": 2.265, "share_of_its_oxygens_on_Si": 0.58, "share_of_its_oxygens_on_Hf": 0.58}}, "Si_O_Si_bridges": 41, "oxygens_on_one_Si": 14, "O_O_bonds": 0}, "structure_from_the_learned_potentials": {"cell_angstrom": [10.5, 10.5, 29.0], "elements": "O Si O Si O O O O O O Si O Si O O O O Si O Si O O O Si O O Si O O O O Si Si Si O O Si O Si O O O O O O O Si Si Si O Si O Si Si O Si O O O O Si O Si Si O O O O O O Si O O Hf O O Hf Hf Hf Hf O Hf O O Hf O Hf Hf Hf Hf O Hf O O O Hf O O Hf Hf O O O O O O O O O O O Hf Hf O O O O O Hf O Hf Hf O Hf Hf O O O Hf O O O O O O O Hf O O O O O O O Ag O O Ag Ag Ag Ag Ag Ag O Ag Ag O Ag O Ag Ag O", "tags": "011100111010010010100100011001100000111000110001110100000111101111111011211212222112122221111221122112222122121211212221211211122221121111121211111111111111111111", "positions_angstrom": [[3.092, 1.121, 7.471], [2.101, 7.81, 13.191], [5.347, 5.599, 9.541], [5.943, 8.572, 10.785], [2.183, 6.984, 5.68], [3.866, 6.94, 7.721], [1.624, 2.233, 9.454], [9.758, 8.484, 9.367], [3.511, 0.623, 11.76], [9.058, 6.115, 8.389], [3.038, 9.821, 10.913], [5.565, 9.463, 7.313], [1.804, 0.98, 8.437], [0.29, 6.35, 10.514], [3.583, 2.873, 5.657], [0.832, 9.074, 6.319], [10.077, 3.789, 9.644], [8.568, 6.41, 6.879], [2.198, 10.256, 9.542], [7.041, 9.083, 7.874], [3.903, 4.361, 7.954], [3.231, 7.908, 14.323], [1.005, 6.893, 7.992], [4.42, 4.039, 6.44], [9.868, 6.897, 5.989], [6.502, 7.041, 11.18], [8.845, 2.003, 11.911], [9.535, 0.22, 5.31], [8.294, 2.97, 7.94], [10.475, 2.184, 11.678], [4.331, 8.83, 10.516], [8.001, 0.454, 5.843], [0.483, 0.132, 6.045], [3.167, 1.306, 5.866], [6.786, 10.088, 5.105], [8.024, 4.979, 6.256], [1.695, 5.734, 10.995], [6.001, 4.477, 11.93], [6.987, 4.21, 13.246], [7.524, 7.674, 7.121], [7.779, 2.079, 5.665], [0.487, 0.898, 7.492], [6.825, 8.979, 9.473], [6.727, 4.599, 17.384], [7.997, 10.326, 7.372], [5.934, 3.531, 6.647], [3.774, 6.914, 6.076], [8.5, 3.48, 9.464], [0.709, 3.028, 10.496], [2.099, 8.906, 11.976], [7.532, 3.424, 6.588], [7.693, 4.758, 10.044], [3.947, 5.738, 8.827], [5.308, 9.598, 5.716], [4.627, 8.132, 5.364], [0.841, 7.464, 6.468], [4.285, 0.281, 5.298], [8.148, 2.209, 10.434], [6.339, 9.424, 12.088], [8.984, 0.96, 15.73], [7.682, 0.71, 16.692], [4.343, 5.45, 5.612], [10.261, 7.02, 9.09], [6.409, 5.475, 10.709], [8.218, 3.175, 12.851], [2.221, 6.343, 12.411], [1.604, 4.138, 11.287], [2.82, 5.973, 9.91], [8.624, 0.521, 12.432], [1.712, 0.873, 5.234], [0.435, 6.656, 15.317], [7.488, 5.649, 13.703], [3.96, 3.152, 21.888], [5.565, 3.559, 16.244], [2.708, 5.956, 18.022], [9.161, 8.398, 23.843], [3.65, 7.124, 16.342], [10.458, 3.147, 23.471], [2.546, 8.4, 22.37], [5.21, 3.148, 23.472], [6.681, 10.148, 22.08], [6.384, 8.533, 17.522], [5.492, 7.776, 15.866], [9.21, 6.647, 21.885], [9.138, 10.273, 19.777], [9.161, 1.4, 23.842], [10.458, 6.647, 23.47], [10.459, 10.147, 23.471], [7.795, 1.398, 22.367], [8.822, 6.847, 19.628], [9.908, 5.468, 15.05], [3.649, 3.195, 19.57], [6.068, 3.402, 14.324], [9.21, 10.146, 21.885], [3.912, 8.4, 23.846], [2.412, 4.171, 16.735], [10.483, 1.288, 19.885], [3.911, 4.904, 23.847], [2.545, 4.901, 22.371], [3.948, 6.378, 19.707], [0.101, 7.57, 16.62], [1.102, 4.898, 23.893], [3.911, 1.401, 23.845], [9.161, 4.899, 23.843], [1.433, 6.65, 22.082], [8.975, 3.258, 18.594], [9.212, 3.148, 21.884], [6.354, 8.397, 23.891], [10.247, 8.592, 19.329], [6.683, 3.147, 22.082], [7.869, 5.08, 20.231], [5.209, 10.147, 23.472], [0.026, 3.203, 19.741], [2.529, 8.53, 17.262], [6.354, 1.397, 23.893], [5.504, 2.275, 19.503], [1.432, 3.148, 22.083], [1.432, 10.15, 22.083], [7.796, 4.898, 22.367], [7.534, 1.116, 20.328], [2.545, 1.399, 22.371], [1.228, 7.495, 18.512], [6.806, 9.992, 16.038], [7.795, 8.398, 22.368], [5.43, 0.475, 20.28], [2.144, 2.879, 15.188], [5.149, 4.714, 19.636], [3.96, 10.149, 21.887], [5.209, 6.647, 23.471], [6.682, 6.647, 22.08], [3.961, 6.651, 21.887], [0.015, 5.903, 19.126], [3.97, 3.067, 17.492], [1.103, 8.398, 23.895], [8.232, 10.401, 18.012], [3.222, 1.303, 20.207], [6.966, 3.664, 19.103], [1.598, 3.297, 18.487], [7.87, 8.563, 20.312], [1.103, 1.397, 23.895], [2.556, 7.925, 20.066], [6.354, 4.897, 23.893], [4.91, 7.284, 18.216], [2.652, 4.826, 20.34], [2.723, 1.633, 13.462], [5.47, 9.843, 18.799], [1.878, 5.949, 15.628], [9.494, 4.288, 16.751], [5.588, 8.47, 13.848], [8.004, 9.67, 14.053], [2.739, 10.203, 18.715], [9.227, 9.584, 10.997], [0.213, 2.071, 15.409], [6.773, 2.013, 16.986], [7.738, 6.383, 15.781], [10.023, 9.561, 16.116], [4.172, 5.044, 15.925], [8.827, 7.17, 12.7], [7.862, 7.258, 17.912], [5.734, 1.116, 12.19], [2.724, 4.45, 13.636], [0.622, 7.657, 13.965]]}, "structure_after_r2SCAN": {"cell_angstrom": [10.5, 10.5, 29.0], "elements": "O Si O Si O O O O O O Si O Si O O O O Si O Si O O O Si O O Si O O O O Si Si Si O O Si O Si O O O O O O O Si Si Si O Si O Si Si O Si O O O O Si O Si Si O O O O O O Si O O Hf O O Hf Hf Hf Hf O Hf O O Hf O Hf Hf Hf Hf O Hf O O O Hf O O Hf Hf O O O O O O O O O O O Hf Hf O O O O O Hf O Hf Hf O Hf Hf O O O Hf O O O O O O O Hf O O O O O O O Ag O O Ag Ag Ag Ag Ag Ag O Ag Ag O Ag O Ag Ag O", "tags": "011100111010010010100100011001100000111000110001110100000111101111111011211212222112122221111221122112222122121211212221211211122221121111121211111111111111111111", "positions_angstrom": [[3.092, 1.121, 7.471], [2.245, 7.922, 13.03], [5.397, 5.676, 9.481], [6.002, 8.582, 10.741], [2.183, 6.984, 5.68], [3.866, 6.94, 7.721], [1.646, 2.223, 9.466], [9.786, 8.472, 9.38], [3.602, 0.666, 11.583], [9.058, 6.115, 8.389], [3.134, 9.855, 10.781], [5.565, 9.463, 7.313], [1.804, 0.98, 8.437], [0.295, 6.314, 10.498], [3.583, 2.873, 5.657], [0.832, 9.074, 6.319], [10.094, 3.776, 9.638], [8.568, 6.41, 6.879], [2.232, 10.228, 9.449], [7.041, 9.083, 7.874], [3.903, 4.361, 7.954], [3.472, 8.004, 14.064], [1.005, 6.893, 7.992], [4.42, 4.039, 6.44], [9.868, 6.897, 5.989], [6.568, 7.021, 11.2], [8.888, 1.916, 11.86], [9.535, 0.22, 5.31], [8.294, 2.97, 7.94], [10.506, 2.158, 11.664], [4.415, 8.818, 10.429], [8.001, 0.454, 5.843], [0.483, 0.132, 6.045], [3.167, 1.306, 5.866], [6.786, 10.088, 5.105], [8.024, 4.979, 6.256], [1.691, 5.723, 11.017], [5.954, 4.493, 11.889], [6.837, 3.876, 13.151], [7.524, 7.674, 7.121], [7.779, 2.079, 5.665], [0.487, 0.898, 7.492], [6.907, 8.924, 9.454], [6.837, 4.985, 17.046], [7.997, 10.326, 7.372], [5.934, 3.531, 6.647], [3.774, 6.914, 6.076], [8.529, 3.429, 9.464], [0.73, 3.028, 10.499], [2.199, 8.936, 11.78], [7.532, 3.424, 6.588], [7.708, 4.699, 10.072], [3.947, 5.738, 8.827], [5.308, 9.598, 5.716], [4.627, 8.132, 5.364], [0.841, 7.464, 6.468], [4.285, 0.281, 5.298], [8.209, 2.12, 10.382], [6.447, 9.498, 11.964], [9.175, 1.254, 15.501], [7.819, 1.036, 16.368], [4.343, 5.45, 5.612], [10.27, 7.006, 9.091], [6.43, 5.472, 10.655], [8.224, 3.144, 12.729], [2.21, 6.383, 12.404], [1.612, 4.129, 11.305], [2.854, 5.919, 9.947], [8.701, 0.481, 12.474], [1.712, 0.873, 5.234], [0.478, 7.018, 15.082], [6.991, 5.081, 14.267], [4.158, 3.51, 21.534], [5.756, 3.905, 15.836], [2.969, 6.269, 17.692], [9.358, 8.757, 23.489], [3.828, 7.393, 16.061], [10.655, 3.506, 23.117], [2.744, 8.758, 22.016], [5.407, 3.506, 23.119], [6.879, 10.506, 21.727], [6.574, 8.97, 17.303], [5.716, 8.029, 15.671], [9.407, 7.005, 21.531], [9.325, 10.625, 19.422], [9.358, 1.759, 23.489], [10.655, 7.005, 23.117], [10.656, 10.505, 23.118], [7.992, 1.756, 22.013], [9.015, 7.177, 19.313], [9.762, 6.065, 14.56], [3.828, 3.561, 19.179], [5.8, 2.932, 13.978], [9.407, 10.505, 21.532], [4.109, 8.759, 23.492], [2.548, 4.434, 16.316], [10.578, 1.691, 19.456], [4.109, 5.263, 23.493], [2.743, 5.259, 22.017], [4.156, 6.722, 19.382], [0.148, 7.861, 16.428], [1.299, 5.256, 23.539], [4.109, 1.759, 23.492], [9.358, 5.258, 23.49], [1.63, 7.008, 21.728], [9.153, 3.668, 18.15], [9.409, 3.506, 21.531], [6.552, 8.755, 23.537], [10.438, 8.914, 19.018], [6.88, 3.506, 21.728], [8.068, 5.41, 19.88], [5.406, 10.505, 23.118], [0.199, 3.642, 19.288], [2.634, 8.796, 16.885], [6.551, 1.756, 23.54], [5.686, 2.642, 19.148], [1.629, 3.506, 21.73], [1.63, 10.508, 21.729], [7.993, 5.256, 22.014], [7.722, 1.464, 19.971], [2.742, 1.757, 22.018], [1.408, 7.765, 18.215], [6.86, 10.382, 15.719], [7.992, 8.757, 22.014], [5.598, 0.874, 19.966], [2.254, 3.18, 14.813], [5.338, 5.075, 19.306], [4.158, 10.507, 21.534], [5.406, 7.005, 23.117], [6.879, 7.006, 21.727], [4.158, 7.009, 21.533], [0.203, 6.167, 18.83], [4.194, 3.472, 17.117], [1.3, 8.756, 23.541], [8.275, 10.647, 17.697], [3.407, 1.678, 19.849], [7.14, 4.025, 18.721], [1.775, 3.63, 18.088], [8.04, 8.909, 19.972], [1.3, 1.755, 23.541], [2.734, 8.277, 19.724], [6.551, 5.255, 23.539], [5.102, 7.717, 17.972], [2.826, 5.168, 19.992], [2.813, 1.883, 13.151], [5.516, 10.261, 18.488], [1.815, 6.16, 15.436], [9.395, 4.523, 16.124], [5.934, 8.562, 13.723], [8.461, 9.468, 14.036], [2.91, 10.511, 18.356], [9.258, 9.49, 11.06], [0.398, 2.309, 15.092], [7.012, 2.412, 16.677], [7.834, 6.906, 15.543], [10.369, 9.951, 16.008], [4.275, 5.343, 15.412], [8.444, 6.879, 12.848], [8.001, 7.632, 17.664], [5.578, 0.923, 12.888], [3.717, 4.693, 13.157], [0.829, 8.081, 13.861]]}, "run_times": ["melt and quench of 2 cells with the learned potential PET-MAD, 64 runs (162 atoms): 2,714 to 6,648 s each on 4 vCPUs (AMD EPYC, Intel Xeon).", "r²SCAN relaxation, 126 runs (162 atoms): 126 to 1,139 s each on 16 vCPUs (AMD EPYC, Intel Xeon).", "HSE06 single point, 3 runs (162 atoms): 479 to 527 s each on 16 vCPUs (AMD EPYC)."]}